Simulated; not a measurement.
{"series": "Ions by the loss of Cl from TiEtClₙ, in the gas", "what_changes": "the number of Cl ligands, n", "about": "These values are gathered from the members' own records, and the series may have further members that aren't given here. A pair of members is compared in the methods that have both. The methods disagree on it if two put it in opposite orders, each by more than any stated margin, and it's otherwise too close to tell if one is within that margin. Signs are counted likewise. A percentage is null where the mean size is within the margin. Agreement between methods doesn't show that they're right.", "quantities": [{"quantity": "the threshold at 0 K of dissociative attachment, with the electron on what is lost, in eV", "methods_and_checks": ["A threshold is the least energy that an electron has to bring for the parts at rest, with no barrier or resonance calculated, and a negative one means that the step gives out energy. Single points in PySCF, in a triple-zeta basis with diffuse functions (quadruple zeta for CCSD(T)), on ωB97X-D3(BJ) structures, with a shared spin–orbit shift and, unless the value is vertical, zero-point energy. A member may never have been made. Each ion has the lowest form that any start reached. Other isomers weren't searched for, and may lie lower. Thresholds of attachment aren't checked against measurements."], "members": [{"member": "e⁻ + TiEtCl → TiEt + Cl⁻", "note": "TiEtCl has 1 further Ti–H contact at a bonding distance (2.10 Å).", "ωB97M-V": 1.48, "PBE0-D3(BJ)": 1.44, "r²SCAN-D4": 1.49, "B2GP-PLYP-D3(BJ)": 1.55, "CCSD(T)": 1.64}, {"member": "e⁻ + TiEtCl2 → TiEtCl + Cl⁻", "note": "TiEtCl2 has 1 further Ti–C contact at a bonding distance (2.44 Å) and 1 further Ti–H contact at a bonding distance (2.06 Å). TiEtCl has 1 further Ti–H contact at a bonding distance (2.10 Å).", "ωB97M-V": 1.19, "PBE0-D3(BJ)": 1.28, "r²SCAN-D4": 1.37, "B2GP-PLYP-D3(BJ)": 1.35, "CCSD(T)": 1.43}, {"member": "e⁻ + TiEtCl3 → TiEtCl2 + Cl⁻", "note": "TiEtCl2 has 1 further Ti–C contact at a bonding distance (2.44 Å) and 1 further Ti–H contact at a bonding distance (2.06 Å).", "ωB97M-V": 0.49, "PBE0-D3(BJ)": 0.66, "r²SCAN-D4": 0.9, "B2GP-PLYP-D3(BJ)": 0.88, "CCSD(T)": 0.83}], "agreement": {"margin": 0.05, "all methods": {"on_each_member's_sign": {"agree": 3, "disagree": 0}, "on_each_pair's_order": {"agree": 3, "disagree": 0}}, "PBE0-D3(BJ) against ωB97M-V": {"on_each_member's_sign": {"agree": 3, "disagree": 0}, "on_each_pair's_order": {"agree": 3, "disagree": 0}, "mean_difference": 0.0733, "mean_absolute_difference_as_percent_of_the_mean_size": 9.5, "mean_absolute_difference_in_changes_between_members_as_percent_of_their_mean_size": 21.2}, "r²SCAN-D4 against ωB97M-V": {"on_each_member's_sign": {"agree": 3, "disagree": 0}, "on_each_pair's_order": {"agree": 3, "disagree": 0}, "mean_difference": 0.2, "mean_absolute_difference_as_percent_of_the_mean_size": 19.0, "mean_absolute_difference_in_changes_between_members_as_percent_of_their_mean_size": 40.4}, "B2GP-PLYP-D3(BJ) against ωB97M-V": {"on_each_member's_sign": {"agree": 3, "disagree": 0}, "on_each_pair's_order": {"agree": 3, "disagree": 0}, "mean_difference": 0.207, "mean_absolute_difference_as_percent_of_the_mean_size": 19.6, "mean_absolute_difference_in_changes_between_members_as_percent_of_their_mean_size": 32.3}, "CCSD(T) against ωB97M-V": {"on_each_member's_sign": {"agree": 3, "disagree": 0}, "on_each_pair's_order": {"agree": 3, "disagree": 0}, "mean_difference": 0.247, "mean_absolute_difference_as_percent_of_the_mean_size": 23.4, "mean_absolute_difference_in_changes_between_members_as_percent_of_their_mean_size": 18.2}}}, {"quantity": "the threshold at 0 K of dissociative ionisation, in eV", "methods_and_checks": ["A threshold is the least energy that an electron has to bring for the parts at rest, with no barrier or resonance calculated, and a negative one means that the step gives out energy. Single points in PySCF, in a triple-zeta basis with diffuse functions (quadruple zeta for CCSD(T)), on ωB97X-D3(BJ) structures, with a shared spin–orbit shift and, unless the value is vertical, zero-point energy. A member may never have been made. Each ion has the lowest form that any start reached. Other isomers weren't searched for, and may lie lower. The check that follows covers only the members that are marked as within it. On 16 measured thresholds of dissociative ionisation (of halomethanes, three hydrides and three carbonyls), ωB97M-V is off by a mean of 0.25 eV (2.1%), which passes the limit of 3% that was set beforehand, as do its trends."], "members": [{"member": "e⁻ + TiEtCl → TiEt⁺ (rearranged) + Cl + 2 e⁻", "note": "TiEtCl has 1 further Ti–H contact at a bonding distance (2.10 Å). TiEt⁺ has 1 new Ti–C contact at a bonding distance (2.41 Å) and 1 new Ti–H contact at a bonding distance (2.01 Å). So this value isn't comparable with an intact ion's.", "ωB97M-V": 10.92, "PBE0-D3(BJ)": 10.97, "r²SCAN-D4": 11.16, "B2GP-PLYP-D3(BJ)": 11.0, "CCSD(T)": 11.13}, {"member": "e⁻ + TiEtCl2 → TiEtCl⁺ + Cl + 2 e⁻", "note": "TiEtCl2 has 1 further Ti–C contact at a bonding distance (2.44 Å) and 1 further Ti–H contact at a bonding distance (2.06 Å).", "ωB97M-V": 11.58, "PBE0-D3(BJ)": 11.58, "r²SCAN-D4": 11.71, "B2GP-PLYP-D3(BJ)": 11.66, "CCSD(T)": 11.75}, {"member": "e⁻ + TiEtCl3 → TiEtCl2⁺ + Cl + 2 e⁻", "ωB97M-V": 11.8, "PBE0-D3(BJ)": 11.77, "r²SCAN-D4": 11.85, "B2GP-PLYP-D3(BJ)": 11.83, "CCSD(T)": 11.87}], "agreement": {"margin": 0.05, "all methods": {"on_each_member's_sign": {"agree": 3, "disagree": 0}, "on_each_pair's_order": {"agree": 3, "disagree": 0}}, "PBE0-D3(BJ) against ωB97M-V": {"on_each_member's_sign": {"agree": 3, "disagree": 0}, "on_each_pair's_order": {"agree": 3, "disagree": 0}, "mean_difference": 0.00667, "mean_absolute_difference_as_percent_of_the_mean_size": 0.2, "mean_absolute_difference_in_changes_between_members_as_percent_of_their_mean_size": 9.1}, "r²SCAN-D4 against ωB97M-V": {"on_each_member's_sign": {"agree": 3, "disagree": 0}, "on_each_pair's_order": {"agree": 3, "disagree": 0}, "mean_difference": 0.14, "mean_absolute_difference_as_percent_of_the_mean_size": 1.2, "mean_absolute_difference_in_changes_between_members_as_percent_of_their_mean_size": 21.6}, "B2GP-PLYP-D3(BJ) against ωB97M-V": {"on_each_member's_sign": {"agree": 3, "disagree": 0}, "on_each_pair's_order": {"agree": 3, "disagree": 0}, "mean_difference": 0.0633, "mean_absolute_difference_as_percent_of_the_mean_size": 0.6, "mean_absolute_difference_in_changes_between_members_as_percent_of_their_mean_size": 5.7}, "CCSD(T) against ωB97M-V": {"on_each_member's_sign": {"agree": 3, "disagree": 0}, "on_each_pair's_order": {"agree": 3, "disagree": 0}, "mean_difference": 0.15, "mean_absolute_difference_as_percent_of_the_mean_size": 1.3, "mean_absolute_difference_in_changes_between_members_as_percent_of_their_mean_size": 15.9}}}, {"quantity": "the threshold at 0 K of dissociative attachment, with the electron on what remains, in eV", "methods_and_checks": ["A threshold is the least energy that an electron has to bring for the parts at rest, with no barrier or resonance calculated, and a negative one means that the step gives out energy. Single points in PySCF, in a triple-zeta basis with diffuse functions (quadruple zeta for CCSD(T)), on ωB97X-D3(BJ) structures, with a shared spin–orbit shift and, unless the value is vertical, zero-point energy. A member may never have been made. Each ion has the lowest form that any start reached. Other isomers weren't searched for, and may lie lower. Thresholds of attachment aren't checked against measurements."], "members": [{"member": "e⁻ + TiEtCl → TiEt⁻ + Cl", "note": "TiEtCl has 1 further Ti–H contact at a bonding distance (2.10 Å).", "ωB97M-V": 4.31, "PBE0-D3(BJ)": 4.39, "r²SCAN-D4": 4.53, "B2GP-PLYP-D3(BJ)": 4.37, "CCSD(T)": 4.27}, {"member": "e⁻ + TiEtCl2 → TiEtCl⁻ (rearranged) + Cl", "note": "TiEtCl2 has 1 further Ti–C contact at a bonding distance (2.44 Å) and 1 further Ti–H contact at a bonding distance (2.06 Å). TiEtCl⁻ has 1 stretched or broken Ti–H bond (3.25 Å). So this value isn't comparable with an intact ion's. The doublet of TiEtCl⁻ lies too close to its quartet to be sure of its spin.", "ωB97M-V": 4.1, "PBE0-D3(BJ)": 4.07, "r²SCAN-D4": 4.22, "B2GP-PLYP-D3(BJ)": 4.25, "CCSD(T)": 4.3}, {"member": "e⁻ + TiEtCl3 → TiEtCl2⁻ (rearranged) + Cl", "note": "TiEtCl2⁻ has 1 stretched or broken Ti–H bond (3.30 Å). So this value isn't comparable with an intact ion's. ωB97M-V is 0.47 eV from CCSD(T) for this value, so the main value is unsure. CCSD(T) is unsure, since its triples move it by 0.75 eV for this value.", "ωB97M-V": 2.55, "PBE0-D3(BJ)": 2.77, "r²SCAN-D4": 3.21, "B2GP-PLYP-D3(BJ)": 3.01, "CCSD(T)": 3.02}], "agreement": {"margin": 0.05, "all methods": {"on_each_member's_sign": {"agree": 3, "disagree": 0}, "on_each_pair's_order": {"agree": 2, "disagree": 0, "too_close_to_tell": 1}}, "PBE0-D3(BJ) against ωB97M-V": {"on_each_member's_sign": {"agree": 3, "disagree": 0}, "on_each_pair's_order": {"agree": 3, "disagree": 0}, "mean_difference": 0.09, "mean_absolute_difference_as_percent_of_the_mean_size": 3.0, "mean_absolute_difference_in_changes_between_members_as_percent_of_their_mean_size": 14.2}, "r²SCAN-D4 against ωB97M-V": {"on_each_member's_sign": {"agree": 3, "disagree": 0}, "on_each_pair's_order": {"agree": 3, "disagree": 0}, "mean_difference": 0.333, "mean_absolute_difference_as_percent_of_the_mean_size": 9.1, "mean_absolute_difference_in_changes_between_members_as_percent_of_their_mean_size": 30.7}, "B2GP-PLYP-D3(BJ) against ωB97M-V": {"on_each_member's_sign": {"agree": 3, "disagree": 0}, "on_each_pair's_order": {"agree": 3, "disagree": 0}, "mean_difference": 0.223, "mean_absolute_difference_as_percent_of_the_mean_size": 6.1, "mean_absolute_difference_in_changes_between_members_as_percent_of_their_mean_size": 22.7}, "CCSD(T) against ωB97M-V": {"on_each_member's_sign": {"agree": 3, "disagree": 0}, "on_each_pair's_order": {"agree": 2, "disagree": 0, "too_close_to_tell": 1}, "mean_difference": 0.21, "mean_absolute_difference_as_percent_of_the_mean_size": 6.5, "mean_absolute_difference_in_changes_between_members_as_percent_of_their_mean_size": 29.0}}}]}